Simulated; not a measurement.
{"formula": "BaAg2Ta2O7", "space_group": "I4/mmm", "property": "elastic stiffness", "method": {"name": "r²SCAN, from the stresses under strains of about 1% with the atoms relaxed, at 0 K", "program": "dft", "known_error": "In our tests of r²SCAN on semiconductors and insulators without moments, the bulk modulus was typically 6% from the measured one (167 crystals), and the shear modulus 4%, mostly too high (57)."}, "notes": ["The constants are the independent ones, in Voigt's notation, with x along a and y in the plane of a and b.", "The first three moduli are a polycrystal's, as Hill's means of Reuss's and Voigt's bounds, and they give the sound speeds and the Debye temperature. The hydrostatic bulk modulus is a single crystal's, in the limit of zero pressure. The minimum conductivity is Cahill's estimate of what vibrations alone would carry in the same solid fully disordered, at high temperature, and isn't the crystal's.", "An elastically stable crystal can still have unstable vibrations.", "The values leave out spin–orbit coupling.", "The remaining notes are on the crystal's structure and ground state.", "r²SCAN puts Cu's and Ag's filled d levels too high, so such a compound's gap is typically 0.8 to 1.5 eV too narrow, and can close."], "values": {"bulk_modulus_GPa": 160, "shear_modulus_GPa": 62.0, "young_modulus_GPa": 165, "poisson_ratio": 0.33, "elastically_stable": true, "elastic_constants_GPa": {"C11": 323, "C12": 121, "C13": 101, "C33": 196, "C44": 39.5, "C66": 82.8}, "density_g_per_cm3": 8.07, "hydrostatic_bulk_modulus_GPa": 154, "bulk_modulus_bounds_GPa": [154, 166], "shear_modulus_bounds_GPa": [57.1, 67.0], "universal_anisotropy_index": 0.94, "bulk_over_shear_modulus": 2.58, "young_moduli_along_x_y_z_GPa": [254, 254, 150], "linear_compressibilities_along_x_y_z_per_TPa": [1.42, 1.42, 3.63], "longitudinal_sound_speed_km_per_s": 5.48, "transverse_sound_speed_km_per_s": 2.77, "mean_sound_speed_km_per_s": 3.11, "debye_temperature_K": 382, "minimum_lattice_thermal_conductivity_W_per_m_K": 1.0}, "structure": {"cell": {"a": 3.998, "c": 21.282}, "sites": [["Ag", "4d", 0, 0.5, 0.25], ["Ba", "2a", 0, 0, 0], ["Ta", "4e", 0, 0, 0.3997], ["O", "2b", 0, 0, 0.5], ["O", "4e", 0, 0, 0.3109], ["O", "8g", 0, 0.5, 0.0928]], "relaxed_in": "r²SCAN", "starting_structure": "a calculated one from the Alexandria database"}, "ground_state": {"method": "r²SCAN", "program": "dft", "energy_above_hull_meV_per_atom": 71, "magnetic_order": "none"}, "run_times": {"this_property": ["r²SCAN relaxation in a fixed cell for the elastic constants, 2 runs (12 atoms, 100 k-points, 7 steps): 13 s each on 16 vCPUs (AMD EPYC).", "r²SCAN relaxation in a fixed cell for the elastic constants, 3 runs (12 atoms, 100 k-points): from 11 s (2 steps) to 22 s (4 steps) on 4 vCPUs (AMD EPYC), summing to 54 s.", "Together these used 11 vCPU-minutes."]}}